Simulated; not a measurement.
{"formula": "TmNiO3", "space_group": "Pnma", "property": "electric field gradients and quadrupole couplings", "method": {"name": "r²SCAN+U (U = 2.4 eV on Ni)", "program": "our DFT code", "known_error": "In our tests on 74 crystals, none a known magnet or with a U, 83 quadrupole couplings lay typically 10% from the measured ones, but small ones can be far off, and in four salts with nearly degenerate d orbitals Fe's Mössbauer splittings were mostly 1.6 to 3 times too large."}, "notes": ["The gradients are for atoms at rest. Vzz is the tensor's principal value of largest size. A coupling is the size of eQVzz/h, for the isotope's tabulated quadrupole moment Q (Stone, IAEA, INDC(NDS)-0833, 2021). A site's number counts its element's sites in the structure's order.", "The gradient at Ni is less sure than the known error says. In our repeats of gradients over 0.3 × 10²¹ V/m² that passed our other checks, our DFT code's and VASP's sizes differed by over a quarter at 17 of 48 sites of Ni and 12 of 44 of Ir, against 4% of all others.", "The gradients are those of the magnetic state, whose order, uneven filling of the orbitals or slight distortion can give a site a gradient or an asymmetry that the structure's symmetry forbids. Where it makes a site's atoms differ, the largest is given. An NQR line leaves out the hyperfine field of that order, which would split it.", "In our tests on five metals of lanthanides with 4f in the core, each relaxed in both codes, our DFT code's and VASP's gradients at atoms other than the lanthanide and Pt differed by up to a quarter, and small ones and their asymmetries by more.", "Any hyperfine field from the 4f moments of Tm is left out.", "The remaining notes are on the crystal's structure and ground state.", "Tm is calculated as trivalent, with its 4f electrons held in the core, so their moment and levels are left out. Its PAW file is pslibrary's, regenerated with an added f projector that was set by agreement with VASP.", "r²SCAN+U can choose the wrong magnetic order, or give one to a crystal that really has none."], "caution": "Some of these results are doubtful; see the notes after them.", "values": {"sites": {"Tm": {"Vzz_1e21_V_per_m2": null}, "Ni": {"Vzz_1e21_V_per_m2": -0.9, "asymmetry": 0.62, "isotope": "61Ni", "quadrupole_coupling_size_MHz": 3.51, "highest_NQR_line_MHz": 1.86}, "O1": {"Vzz_1e21_V_per_m2": 11.2, "asymmetry": 0.32, "Vzz_axis": "along b", "isotope": "17O", "quadrupole_coupling_size_MHz": 6.94, "highest_NQR_line_MHz": 2.04}, "O2": {"Vzz_1e21_V_per_m2": 11.3, "asymmetry": 0.05, "Vzz_axis": "at 15° to its shortest bond (to Ni)", "isotope": "17O", "quadrupole_coupling_size_MHz": 6.96, "highest_NQR_line_MHz": 2.09}}}, "structure": {"cell": {"a": 5.524, "b": 7.306, "c": 5.095}, "sites": [["Tm", "4c", 0.0814, 0.25, 0.4771], ["Ni", "4a", 0, 0, 0], ["O", "4c", 0.4661, 0.25, 0.6106], ["O", "8d", 0.1907, 0.5541, 0.6923]], "relaxed_in": "r²SCAN+U (U = 2.4 eV on Ni)", "starting_structure": "a calculated one from the Materials Project"}, "ground_state": {"method": "r²SCAN+U", "program": "our DFT code", "energy_above_hull_meV_per_atom": 0, "magnetic_order_without_4f_moments": "ferromagnetic"}, "notes_on_the_results": {"notes": ["In 10²¹ V/m², Vzz comes out as −15.0 (asymmetry 0.29) at Tm. That isn't given as a value, since the 4f electrons are frozen as a round shell, which leaves out their own gradient.", "By Löwdin's projections, O1's p orbital along the axis of Vzz holds 1.52 electrons, and the two across it 1.75 each on average; O2's p orbital along the axis of Vzz holds 1.52 electrons, and the two across it 1.75 each on average. These counts move charge from anions to cations, so they compare only between sites with like neighbours, and to about 0.03 electron. In our tests such counts followed large changes of a gradient, but not always those of about 10%.", "At Ni, a coarser mesh of k-points may change the gradient by up to a quarter, or by 0.04 × 10²¹ V/m² where it is small.", "The remaining notes are on the crystal's structure and ground state.", "The electrons with a U may settle in several states, and this is the lowest that a search found in this cell.", "The crystal comes out as a metal with its U, which suits insulators: a U favours moments, and an order of charges or orbitals that would open a gap can be missed."]}, "run_times": {"this_property": ["Our DFT code, r²SCAN+U single point with electric field gradients, 2 runs (20 atoms, spin-polarised): 75 s (420 k-points) and 1.9 min (864 k-points) on 16 vCPUs (AMD EPYC).", "Our DFT code, r²SCAN+U single point (20 atoms, 420 k-points, spin-polarised): 78 s on 16 vCPUs (AMD EPYC).", "Together these used 71 vCPU-minutes."]}}